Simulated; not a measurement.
{"formula": "ZnAl2Se4", "space_group": "I-4", "property": "band gap", "method": {"name": "HSE06, without phonons or spin–orbit coupling, but for the values that name the coupling", "program": "dft", "known_error": "In our tests on 150 semiconductors to which it gave 1 to 4 eV, HSE06 missed the measured gap by 0.3 eV on average, and was up to about 1 eV too narrow in ionic ones."}, "notes": ["The change that spin–orbit coupling makes to the gap is from HSE06 made self-consistent with it.", "In our tests on 16 gaps under 4 eV, HSE06 with the coupling was 0.2 eV narrower than measured on average, and it can be 1 eV narrower in an ionic crystal."], "caution": "The crystal's structure or ground state is in some doubt; see the notes after the results.", "values": {"band_gap_eV": 3.3, "gap_type": "direct", "valence_top_at": "Γ", "conduction_bottom_at": "Γ", "least_direct_gap_eV": 3.3, "band_gap_with_spin_orbit_eV": 3.17, "least_direct_gap_with_spin_orbit_eV": 3.17}, "measured": ["The measured band gap is 3.52 eV, at 13 K, by optical spectroscopy, on a single crystal, taken here to be of the form with space group I-4 (Hyun et al., 2000).", "A measured gap includes the effects of vibrations and of spin–orbit coupling, which usually narrow it, and an optical one is lower again by the exciton's binding. Where the gap is indirect, a value that isn't said to be direct or indirect may be the lowest direct gap.", "Measured: band gap 3.5 eV (single crystal, 298 K)."], "structure": {"cell": {"a": 5.57, "c": 10.905}, "sites": [["Zn", "2a", 0, 0, 0], ["Al", "2b", 0, 0, 0.5], ["Al", "2c", 0, 0.5, 0.25], ["Se", "8g", 0.2384, 0.2514, 0.6313]], "relaxed_in": "r²SCAN", "starting_structure": "a measured one from the Crystallography Open Database"}, "ground_state": {"method": "r²SCAN", "program": "dft", "energy_above_hull_meV_per_atom": 0, "band_gap_eV": 2.87, "magnetic_order": "none"}, "notes_on_the_results": {"notes": ["The remaining notes are on the crystal's structure and ground state.", "Only estimates put some other structures of this formula higher, so one may still be lower. They rest partly on a stored DFT result in the DFT code's r²SCAN+rVV10, shifted by a fit to the scale of the DFT code's r²SCAN, and partly on a structure that a learned potential relaxed, and DFT didn't."]}, "run_times": {"this_property": ["HSE06 single point with band energies (7 atoms, 4×4×4 k-mesh, bands at 3 k-points): 28 s on 16 vCPUs (AMD EPYC).", "r²SCAN+SOC single point with band energies (7 atoms, 32 k-points, with a search for the band edges): 30 s on 16 vCPUs (AMD EPYC).", "HSE06+SOC single point (7 atoms, 4×4×4 k-mesh): 86 s on 16 vCPUs (AMD EPYC).", "Together these used 38 vCPU-minutes."]}}